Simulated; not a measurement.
{"formula": "BaGa2(P2O7)2", "space_group": "P-1", "property": "Seebeck coefficient against doping and temperature", "of": {"carriers": "holes"}, "method": {"name": "Boltzmann equation at a constant relaxation time, on HSE06's bands with spin–orbit coupling, as our own script fitted them to its levels and r²SCAN's", "program": "The DFT code and BoltzTraP2 26.3.1", "known_error": "In our only tests with gaps over 1 eV in r²SCAN, on three oxides and TiCoSb, whose gaps reach 2.2 eV, it fell short of all 14 measured coefficients, typically by a third."}, "notes": ["BoltzTraP2 interpolated the bands from 274 k-points that symmetry leaves distinct, and misses further points near the edges by about 2 meV.", "Each mass is that of one parabolic band with as many holes and the same conductivity or Seebeck coefficient.", "The values without an axis are for grains of all orientations side by side. In so low a symmetry the axes are the conductivity's principal ones, which are found anew at each doping and temperature.", "While one sign of carrier conducts, the coefficient depends on how the relaxation time changes with energy, and not on its length. The second set of values has scattering in proportion to the density of states, which in doped crystals missed measurements by more, nearly always falling short, and sometimes had the wrong sign.", "Doping only moves the Fermi level in the static crystal's bands, which is crude at 10²¹ per cm³. Phonon drag and polarons are left out, and whether the crystal can be so doped or so heated isn't calculated.", "The remaining notes are on the crystal's structure and ground state.", "The gap in r²SCAN is typically 20 to 30% too narrow, by our tests."], "caution": "Some of these results are doubtful; see the notes after them.", "structure": {"cell": {"a": 6.104, "b": 6.173, "c": 7.823, "alpha": 96.6, "beta": 101.47, "gamma": 105.29}, "sites": [["Ba", "1a", 0, 0, 0], ["Ga", "2i", 0.3752, 0.6915, 0.2285], ["P", "2i", 0.1827, 0.4641, 0.8071], ["P", "2i", 0.4813, 0.2451, 0.3361], ["O", "2i", 0.0678, 0.6828, 0.2672], ["O", "2i", 0.2157, 0.6416, 0.9695], ["O", "2i", 0.2574, 0.6038, 0.6573], ["O", "2i", 0.3134, 0.3637, 0.2401], ["O", "2i", 0.3338, 0.3047, 0.841], ["O", "2i", 0.4316, 0.0159, 0.2172], ["O", "2i", 0.4672, 0.232, 0.5233]], "relaxed_in": "r²SCAN", "starting_structure": "a guess, made by putting other elements into another crystal's structure, and relaxing or resizing it with learned potentials"}, "values": {"net_doping_per_cm3": [1e+18, 1e+19, 1e+20, 1e+21], "seebeck_coefficient_microvolt_per_K": {"300 K": [712, 514, 316, 126], "600 K": [772, 574, 375, 178], "900 K": [807, 609, 411, 213]}, "seebeck_coefficient_with_scattering_by_density_of_states_microvolt_per_K": {"300 K": [664, 466, 270, 88], "600 K": [742, 544, 346, 152], "900 K": [787, 589, 391, 196]}, "seebeck_coefficient_by_axis_microvolt_per_K": {"best conducting": {"300 K": [706, 507, 310, 121], "600 K": [771, 573, 374, 178], "900 K": [808, 610, 411, 214]}, "second": {"300 K": [712, 514, 316, 123], "600 K": [762, 564, 366, 164], "900 K": [792, 594, 395, 195]}, "third": {"300 K": [742, 544, 346, 151], "600 K": [800, 601, 403, 206], "900 K": [837, 638, 440, 243]}}, "conductivity_over_relaxation_time_1e18_per_ohm_m_s": {"300 K": [0.0058, 0.058, 0.57, 4.8], "600 K": [0.0036, 0.036, 0.36, 3.1], "900 K": [0.0026, 0.026, 0.25, 2.3]}, "conductivity_over_relaxation_time_by_axis_1e18_per_ohm_m_s": {"best conducting": {"300 K": [0.0092, 0.091, 0.89, 7.3], "600 K": [0.0055, 0.055, 0.54, 4.7], "900 K": [0.0039, 0.039, 0.39, 3.5]}, "second": {"300 K": [0.0063, 0.063, 0.62, 5.2], "600 K": [0.0038, 0.038, 0.37, 3.2], "900 K": [0.0025, 0.025, 0.25, 2.2]}, "third": {"300 K": [0.0019, 0.019, 0.19, 1.9], "600 K": [0.0015, 0.015, 0.15, 1.4], "900 K": [0.0012, 0.012, 0.12, 1.2]}}, "fermi_level_below_the_valence_band_top_eV": {"300 K": [-0.16, -0.1, -0.04, 0.04], "600 K": [-0.38, -0.26, -0.14, -0.01], "900 K": [-0.61, -0.43, -0.25, -0.06]}, "conductivity_mass_in_electron_masses": {"300 K": [4.9, 4.9, 5.0, 5.9], "600 K": [7.8, 7.8, 7.9, 9.0], "900 K": [11, 11, 11, 12]}, "seebeck_mass_in_electron_masses": {"300 K": [5.4, 5.4, 5.4, 4.8], "600 K": [4.3, 4.3, 4.3, 3.9], "900 K": [3.8, 3.8, 3.8, 3.6]}, "highest_power_factor_over_relaxation_time_1e10_W_per_m_K2_s": {"300 K": 8.7, "600 K": 10, "900 K": 10}, "doping_at_that_power_factor_per_cm3": {"300 K": 5e+20, "600 K": 8e+20, "900 K": 1e+21}, "seebeck_coefficient_at_that_power_factor_microvolt_per_K": {"300 K": 182, "600 K": 194, "900 K": 213}, "gap_of_these_bands_eV": 6.95}, "ground_state": {"method": "r²SCAN", "program": "dft", "energy_above_hull_meV_per_atom": 0, "magnetic_order": "none"}, "notes_on_the_results": {"notes": ["The bands are r²SCAN's, corrected by a fit to HSE06's own levels at 40 k-points. Near the edges the fit misses a point that is left out of it by about 2 meV, on average.", "The bands have a gap of 6.95 eV, against a gap of 5.77 eV in r²SCAN with spin–orbit coupling.", "Within 0.3 eV of their top, the valence bands have maxima at the zone-boundary point k = (0, 0.5, −0.5) (one valley). Here k is in the reciprocal axes of the conventional cell. Valleys with a barrier of under 15 meV between them count as one.", "The highest power factor is sought among the dopings of 10¹⁷ to 10²¹ per cm³ that give the coefficient the carriers' own sign, and leave the Fermi level within 0.5 eV of the gap. At 900 K it is still rising at one of those limits."]}, "run_times": {"this_property": ["r²SCAN+SOC single point with band energies, 6 runs (21 atoms, 45 k-points): from 16 s (bands at 10 k-points) to 63 s (bands at 71 k-points) on 16 vCPUs (AMD EPYC), summing to 4.3 min.", "Gaussian-process model of a hybrid's correction to the bands, 3 runs: 2 s each on 4 vCPUs (AMD EPYC), summing to 6 s.", "HSE06+SOC single point with band energies, 2 runs (21 atoms, 18 k-points, light settings): 2.0 min (bands at 12 k-points) and 3.1 min (bands at 18 k-points) on 16 vCPUs (AMD EPYC).", "BoltzTraP2, band interpolation and Boltzmann transport (21 atoms, 12 bands, 274 irreducible k-points): 6 s on 4 vCPUs (AMD EPYC).", "BoltzTraP2, band interpolation and search for valleys (21 atoms, 12 bands, 274 irreducible k-points): 3 s on 4 vCPUs (AMD EPYC).", "Together these used 2.5 vCPU-hours."]}}